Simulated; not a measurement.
{"formula": "Yb2MgReO6", "space_group": "P2_1/c", "property": "orbital make-up of the electronic states", "method": {"name": "r²SCAN, with Löwdin's projections of the states", "program": "our DFT code", "known_error": "In our tests on 61 crystals, our DFT code and VASP agreed within 0.05 eV on a centre and 1 point on a share nine times in ten, but another choice of orbitals often changes a share by 10 to 60% of itself, and typically moves a centre by 0.1 eV, or by 0.3 for an early metal's d and 0.7 for a metal's p."}, "notes": ["Our DFT code projects the states on free atoms' orbitals, made orthogonal by Löwdin's method, and our own script averages over energy, so counts and shares are approximate.", "The values leave out spin–orbit coupling.", "The remaining notes are on the crystal's structure and ground state.", "r²SCAN binds trivalent Yb too weakly, by about 0.6 eV for each Yb atom beyond its usual error, and divalent YbCl₂ by 0.4, in our tests against measurement. It also puts Yb's filled 4f levels too high, which narrows the gap of a compound of divalent Yb or closes it.", "The magnetic orders were compared without spin–orbit coupling, which is strong on Re, and can change which is lowest.", "r²SCAN can give a metal moments that are too large, or that the real one lacks, and can choose the wrong order."], "caution": "The crystal's structure or ground state is in some doubt; see the notes after the results.", "values": {"filled_shells": null, "shares_at_the_fermi_level_percent": null}, "structure": {"cell": {"a": 5.305, "b": 5.614, "c": 9.321, "beta": 124.76}, "sites": [["Yb", "4e", 0.2303, 0.0679, 0.7519], ["Mg", "2a", 0, 0, 0], ["Re", "2d", 0.5, 0, 0.5], ["O", "4e", 0.14, 0.193, 0.4413], ["O", "4e", 0.2545, 0.702, 0.4402], ["O", "4e", 0.3696, 0.0412, 0.2551]], "relaxed_in": "r²SCAN", "starting_structure": "a guess, made by putting other elements into another crystal's structure, and relaxing or resizing it with learned potentials"}, "ground_state": {"method": "r²SCAN", "program": "our DFT code", "energy_above_hull_meV_per_atom": 29, "magnetic_order": "ferrimagnetic"}, "notes_on_the_results": {"notes": ["A run for this analysis departs from the ground state's: a moment differs by 2.13 μB. So one of the two isn't converged, or they are in different states. For that reason its figures, which follow, don't count as the crystal's values. Filled states per atom, of the shells that this analysis covers, with their centre, and in brackets their mean energies around the 10% and the 90% mark: Yb 5d, 1.1 electrons at −5.28 eV (−7.17 to −2.84); Yb 4f, 13.3 electrons at −1.31 eV (−1.96 to −0.70); Re 5d, 4.4 electrons at −4.58 eV (−7.23 to −0.18); O 2p, 5.0 electrons at −4.69 eV (−6.91 to −2.95). Energies are from the Fermi level, and states are counted down to −12 eV. A shell may have gaps between its marks, and a little weight in a distant band can pull either one far out. The d shell of Yb is wide enough to take in part of its neighbours' states, so its count can be too high.", "A run for this analysis departs from the ground state's: a moment differs by 2.13 μB. So one of the two isn't converged, or they are in different states. For that reason its figures, which follow, don't count as the crystal's values. States at the Fermi level, per eV and per atom of each element: Yb 5d 0.030, Yb 4f 2.235, Re 5d 0.859 and O 2p 0.103. So the states there are 1% Yb 5d, 74% Yb 4f, 14% Re 5d, 10% O 2p and 1% in other orbitals. All the states, of both spins, per eV and atom: 0.606 at the Fermi level. Below it they average 0.756 over 0.3 eV and 1.516 over 1.5 eV, and above it 0.640 and 0.199. Averaged over about 0.1 eV, the curve that gives those means has 1.230 at its own Fermi level, so the figures at the Fermi level depend much on how the states are smeared and sampled. Within 1.5 eV of the Fermi level, and averaged over about 0.1 eV, that density is highest (6.35) at −1.45 eV, and stays above half of that from −1.58 to −1.32 eV, which reaches beyond those 1.5 eV. Unaveraged, it is under 0.002, as in a gap or a very light band, from about +0.42 to +1.07 eV.", "The remaining notes are on the crystal's structure and ground state.", "With an open 4f shell on Yb, the crystal may really have a gap: in our tests r²SCAN left none in NaYbS₂, to which HSE06 gave 2.2 eV."]}, "run_times": {"this_property": ["Our DFT code, r²SCAN single point with density of states, 2 runs (20 atoms, 1,404-point k-mesh for the density of states, spin-polarised): 11 min (245 k-points) and 20 min (700 k-points) on 16 vCPUs (Intel Xeon)."]}}